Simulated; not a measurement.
{"formula": "Bi2O3", "space_group": "P6_3mc", "property": "piezoelectric response", "method": {"name": "r²SCAN, from the Berry phases and stresses of strained cells, the Born charges and the vibrations at Γ, at 0 K", "program": "dft", "known_error": "In our tests of r²SCAN on three crystals like wurtzite, d₃₃ was 2 to 20% from the measured one, and a soft crystal's coefficients, or those whose electrons' and atoms' parts largely cancel, can be much further off."}, "notes": ["The values leave out spin–orbit coupling.", "The remaining notes are on the crystal's structure and ground state.", "A real form can lie above another if it is made at high pressure or temperature. DFT can also misrank two forms, as r²SCAN puts rutile above anatase, and hcp Co above bcc.", "The gap in r²SCAN is typically 20 to 30% too narrow, by our tests.", "With spin–orbit coupling a gap in r²SCAN is usually too narrow, so it needn't be nearer the real one than the gap without."], "values": {"largest_longitudinal_e_C_per_m2": null, "largest_longitudinal_d_pC_per_N": null, "largest_shear_d_pC_per_N": null, "size_of_hydrostatic_d_pC_per_N": null, "largest_longitudinal_g_mV_m_per_N": null, "largest_thickness_coupling_k2_percent": null, "largest_shear_thickness_coupling_k2_percent": null, "largest_clamped_film_e31f_C_per_m2": null, "largest_harvesting_figure_GPa": null, "e_C_per_m2": null, "d_pC_per_N": null}, "structure": {"cell": {"a": 7.692, "c": 5.952}, "sites": [["Bi", "2b", "1/3", "2/3", 0], ["Bi", "6c", 0.1748, 0.8252, 0.504], ["O", "6c", 0.1267, 0.8733, 0.1125], ["O", "6c", 0.4608, 0.5392, 0.7832]], "relaxed_in": "r²SCAN", "starting_structure": "a calculated one from the Materials Project"}, "ground_state": {"method": "r²SCAN", "program": "dft", "energy_above_hull_meV_per_atom": 52, "magnetic_order": "none"}, "notes_on_the_results": {"notes": ["No reliable coefficients were found. A vibration at Γ is imaginary, at 79i cm⁻¹, so in r²SCAN the crystal would distort, unless zero-point motion or heat holds it. The response to a strain is given only at a minimum. That vibration's kinetic energy is 64% Bi and 36% O. Moving the atoms along the vibration at 79i cm⁻¹ would lower the space group to P31c.", "The remaining notes are on the crystal's structure and ground state.", "The crystal lies 52 meV per atom above another structure of this formula, a measured one (COD 1526458) in space group P2_1/c."]}, "run_times": {"this_property": ["r²SCAN DFPT Γ-point phonons, permittivity and Born charges with their ground state (20 atoms, 80 k-points, further k-points of its own for the field's response): 87 s on 16 vCPUs (AMD EPYC)."]}}